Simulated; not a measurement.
{"series": "Rh in conducting nitrides, on a non-metal's site", "what_changes": "the host", "about": "These values are gathered from the members' own records, and the series may have further members that aren't given here. A pair of members is compared in the methods that have both. The methods disagree on it if two put it in opposite orders, each by more than any stated margin, and it's otherwise too close to tell if one is within that margin. Signs are counted likewise. A percentage is null where the mean size is within the margin. Agreement between methods doesn't show that they're right.", "quantities": [{"quantity": "the solution energy from the guest's element, with the replaced atom going to its own pure element, in eV", "methods_and_checks": ["Calculated in the DFT code at 0 K, at r²SCAN's structures, which began from a learned potential's search. The other methods are single points. These solution energies haven't been checked against measurements."], "members": [{"member": "TiN (N site)", "r²SCAN": 6.99, "PBEsol": 7.01, "RPBE": 6.02, "optB86b-vdW": 6.87}, {"member": "Ti₂AlN (N site)", "r²SCAN": 7.44, "PBEsol": 7.5, "RPBE": 6.38, "optB86b-vdW": 7.38}, {"member": "Ti₂N (N site)", "r²SCAN": 6.83, "PBEsol": 7.14, "RPBE": 6.0, "optB86b-vdW": 6.94}, {"member": "ordered TiAlN₂ (N site)", "r²SCAN": 8.19, "PBEsol": 7.97, "RPBE": 6.96, "optB86b-vdW": 7.91}, {"member": "V₂N (N site)", "r²SCAN": 6.21, "PBEsol": 6.56, "RPBE": 5.43, "optB86b-vdW": 6.29}, {"member": "hexagonal VN (N site)", "note": "Its own record lists a doubt.", "r²SCAN": 9.35, "PBEsol": 9.56, "RPBE": 8.26, "optB86b-vdW": 9.27}, {"member": "ZrN (N site)", "r²SCAN": 5.8, "PBEsol": 6.01, "RPBE": 5.06, "optB86b-vdW": 5.9}, {"member": "Nb₂N (N site)", "r²SCAN": 6.5, "PBEsol": 6.82, "RPBE": 5.73, "optB86b-vdW": 6.63}, {"member": "hexagonal NbN (N site)", "r²SCAN": 8.86, "PBEsol": 8.94, "RPBE": 7.88, "optB86b-vdW": 8.77}, {"member": "orthorhombic MoN (N site)", "note": "Its own record lists a doubt.", "r²SCAN": 5.98, "PBEsol": 5.98, "RPBE": 5.01, "optB86b-vdW": 5.85}, {"member": "tetragonal Mo₂N (N site)", "note": "Its own record lists a doubt.", "r²SCAN": 5.68, "PBEsol": 6.16, "RPBE": 4.98, "optB86b-vdW": 5.89}, {"member": "HfN (N site)", "r²SCAN": 6.13, "PBEsol": 6.35, "RPBE": 5.28, "optB86b-vdW": 6.19}, {"member": "Ta₂N (N site)", "r²SCAN": 6.91, "PBEsol": 7.14, "RPBE": 6.02, "optB86b-vdW": 6.94}, {"member": "Ta₄N₅ (N site)", "r²SCAN": 3.3, "PBEsol": 3.4, "RPBE": 2.76, "optB86b-vdW": 3.36}, {"member": "Ta₅N₆ (N site)", "note": "Its own record lists a doubt.", "r²SCAN": 3.6, "PBEsol": 3.74, "RPBE": 3.07, "optB86b-vdW": 3.66}, {"member": "ordered Ta₄N₃ (N site)", "note": "Its own record lists a doubt.", "r²SCAN": 6.74, "PBEsol": 6.96, "RPBE": 5.84, "optB86b-vdW": 6.71}, {"member": "ordered TiTaN₂ (N site)", "r²SCAN": 5.83, "PBEsol": 6.12, "RPBE": 5.08, "optB86b-vdW": 5.95}, {"member": "ε-TaN (N site)", "note": "Its own record lists a doubt.", "r²SCAN": 7.64, "PBEsol": 7.58, "RPBE": 6.59, "optB86b-vdW": 7.47}, {"member": "θ-TaN (N site)", "r²SCAN": 9.66, "PBEsol": 9.67, "RPBE": 8.55, "optB86b-vdW": 9.48}, {"member": "NbO-type WN (N site)", "r²SCAN": 3.75, "PBEsol": 3.82, "RPBE": 3.21, "optB86b-vdW": 3.8}, {"member": "tetragonal W₂N (N site)", "note": "Its own record lists a doubt.", "r²SCAN": 6.04, "PBEsol": 6.18, "RPBE": 5.01, "optB86b-vdW": 5.99}], "agreement": {"margin": 0.05, "all methods": {"on_each_member's_sign": {"agree": 21, "disagree": 0}, "on_each_pair's_order": {"agree": 196, "disagree": 6, "too_close_to_tell": 8}}, "PBEsol against r²SCAN": {"on_each_member's_sign": {"agree": 21, "disagree": 0}, "on_each_pair's_order": {"agree": 199, "disagree": 5, "too_close_to_tell": 6}, "mean_difference": 0.151, "mean_absolute_difference_as_percent_of_the_mean_size": 2.7, "mean_absolute_difference_in_changes_between_members_as_percent_of_their_mean_size": 9.5}, "RPBE against r²SCAN": {"on_each_member's_sign": {"agree": 21, "disagree": 0}, "on_each_pair's_order": {"agree": 199, "disagree": 2, "too_close_to_tell": 9}, "mean_difference": -0.872, "mean_absolute_difference_as_percent_of_the_mean_size": 13.3, "mean_absolute_difference_in_changes_between_members_as_percent_of_their_mean_size": 11.9}, "optB86b-vdW against r²SCAN": {"on_each_member's_sign": {"agree": 21, "disagree": 0}, "on_each_pair's_order": {"agree": 201, "disagree": 3, "too_close_to_tell": 6}, "mean_difference": -0.00857, "mean_absolute_difference_as_percent_of_the_mean_size": 1.6, "mean_absolute_difference_in_changes_between_members_as_percent_of_their_mean_size": 7.5}}}, {"quantity": "the migration barrier of the guest and a vacancy as a pair, along the easiest direction, in eV", "methods_and_checks": ["Calculated in the DFT code at 0 K, at r²SCAN's structures, which began from a learned potential's search. The other methods are single points. In compounds, activation energies were on average 51% off the measured ones, and 9 of 10 were too high. That misses our mark for the values."], "members": [{"member": "TiN (N site)", "r²SCAN": 3.42, "PBEsol": 3.36, "RPBE": 2.99, "optB86b-vdW": 3.36}, {"member": "ordered TiAlN₂ (N site)", "r²SCAN": 3.89, "PBEsol": 3.54, "RPBE": 3.32, "optB86b-vdW": 3.6}, {"member": "hexagonal VN (N site)", "note": "A host atom's hop limits the path, and atoms can take wrong sites well under its top. Cycles with two host atoms on wrong sites weren't tried, so the barrier is an upper bound. Its own record lists a doubt.", "r²SCAN": 3.9, "PBEsol": 3.8, "RPBE": 3.44, "optB86b-vdW": 3.77}, {"member": "ZrN (N site)", "r²SCAN": 3.31, "PBEsol": 3.31, "RPBE": 3.04, "optB86b-vdW": 3.33}, {"member": "hexagonal NbN (N site)", "note": "A host atom's hop limits the path, and atoms can take wrong sites well under its top. Cycles with two host atoms on wrong sites weren't tried, so the barrier is an upper bound. Its own record lists a doubt.", "r²SCAN": 3.53, "PBEsol": 3.17, "RPBE": 3.05, "optB86b-vdW": 3.2}, {"member": "HfN (N site)", "r²SCAN": 3.26, "PBEsol": 3.35, "RPBE": 2.98, "optB86b-vdW": 3.32}, {"member": "ordered TiTaN₂ (N site)", "r²SCAN": 2.58, "PBEsol": 2.73, "RPBE": 2.4, "optB86b-vdW": 2.67}, {"member": "θ-TaN (N site)", "r²SCAN": 4.24, "PBEsol": 3.82, "RPBE": 3.73, "optB86b-vdW": 3.84}], "agreement": {"margin": 0.05, "all methods": {"on_each_member's_sign": {"agree": 8, "disagree": 0}, "on_each_pair's_order": {"agree": 20, "disagree": 3, "too_close_to_tell": 5}}, "PBEsol against r²SCAN": {"on_each_member's_sign": {"agree": 8, "disagree": 0}, "on_each_pair's_order": {"agree": 20, "disagree": 3, "too_close_to_tell": 5}, "mean_difference": -0.131, "mean_absolute_difference_as_percent_of_the_mean_size": 5.4, "mean_absolute_difference_in_changes_between_members_as_percent_of_their_mean_size": 44.0}, "RPBE against r²SCAN": {"on_each_member's_sign": {"agree": 8, "disagree": 0}, "on_each_pair's_order": {"agree": 23, "disagree": 0, "too_close_to_tell": 5}, "mean_difference": -0.398, "mean_absolute_difference_as_percent_of_the_mean_size": 11.3, "mean_absolute_difference_in_changes_between_members_as_percent_of_their_mean_size": 27.4}, "optB86b-vdW against r²SCAN": {"on_each_member's_sign": {"agree": 8, "disagree": 0}, "on_each_pair's_order": {"agree": 21, "disagree": 3, "too_close_to_tell": 4}, "mean_difference": -0.13, "mean_absolute_difference_as_percent_of_the_mean_size": 4.9, "mean_absolute_difference_in_changes_between_members_as_percent_of_their_mean_size": 38.3}}}, {"quantity": "the activation energy at a fixed concentration of vacancies, in eV", "methods_and_checks": ["Calculated in the DFT code at 0 K, at r²SCAN's structures, which began from a learned potential's search. The other methods are single points. In compounds, activation energies were on average 51% off the measured ones, and 9 of 10 were too high. That misses our mark for the values."], "members": [{"member": "TiN (N site)", "r²SCAN": 3.37, "PBEsol": 3.3, "RPBE": 2.94, "optB86b-vdW": 3.32}, {"member": "ordered TiAlN₂ (N site)", "r²SCAN": 2.74, "PBEsol": 2.64, "RPBE": 2.37, "optB86b-vdW": 2.63}, {"member": "hexagonal VN (N site)", "note": "A host atom's hop limits the path, and atoms can take wrong sites well under its top. Cycles with two host atoms on wrong sites weren't tried, so the barrier is an upper bound. Its own record lists a doubt.", "r²SCAN": 2.49, "PBEsol": 2.39, "RPBE": 2.21, "optB86b-vdW": 2.38}, {"member": "ZrN (N site)", "r²SCAN": 3.3, "PBEsol": 3.28, "RPBE": 3.02, "optB86b-vdW": 3.3}, {"member": "hexagonal NbN (N site)", "note": "A host atom's hop limits the path, and atoms can take wrong sites well under its top. Cycles with two host atoms on wrong sites weren't tried, so the barrier is an upper bound. Its own record lists a doubt.", "r²SCAN": 2.59, "PBEsol": 2.28, "RPBE": 2.19, "optB86b-vdW": 2.36}, {"member": "HfN (N site)", "r²SCAN": 3.25, "PBEsol": 3.3, "RPBE": 2.96, "optB86b-vdW": 3.29}, {"member": "ordered TiTaN₂ (N site)", "r²SCAN": 2.28, "PBEsol": 2.05, "RPBE": 1.95, "optB86b-vdW": 2.13}, {"member": "θ-TaN (N site)", "r²SCAN": 3.08, "PBEsol": 2.75, "RPBE": 2.66, "optB86b-vdW": 2.82}], "agreement": {"margin": 0.05, "all methods": {"on_each_member's_sign": {"agree": 8, "disagree": 0}, "on_each_pair's_order": {"agree": 24, "disagree": 2, "too_close_to_tell": 2}}, "PBEsol against r²SCAN": {"on_each_member's_sign": {"agree": 8, "disagree": 0}, "on_each_pair's_order": {"agree": 24, "disagree": 1, "too_close_to_tell": 3}, "mean_difference": -0.139, "mean_absolute_difference_as_percent_of_the_mean_size": 5.2, "mean_absolute_difference_in_changes_between_members_as_percent_of_their_mean_size": 32.8}, "RPBE against r²SCAN": {"on_each_member's_sign": {"agree": 8, "disagree": 0}, "on_each_pair's_order": {"agree": 24, "disagree": 1, "too_close_to_tell": 3}, "mean_difference": -0.35, "mean_absolute_difference_as_percent_of_the_mean_size": 12.1, "mean_absolute_difference_in_changes_between_members_as_percent_of_their_mean_size": 15.1}, "optB86b-vdW against r²SCAN": {"on_each_member's_sign": {"agree": 8, "disagree": 0}, "on_each_pair's_order": {"agree": 24, "disagree": 0, "too_close_to_tell": 4}, "mean_difference": -0.109, "mean_absolute_difference_as_percent_of_the_mean_size": 4.1, "mean_absolute_difference_in_changes_between_members_as_percent_of_their_mean_size": 25.4}}}, {"quantity": "the binding energy of the lowest pair of the guest and a vacancy, positive where they attract, in eV", "methods_and_checks": ["Calculated in the DFT code at 0 K, at r²SCAN's structures, which began from a learned potential's search. The other methods are single points. In compounds, activation energies were on average 51% off the measured ones, and 9 of 10 were too high. That misses our mark for the values."], "members": [{"member": "TiN (N site)", "r²SCAN": 0.05, "PBEsol": 0.05, "RPBE": 0.05, "optB86b-vdW": 0.04}, {"member": "ordered TiAlN₂ (N site)", "r²SCAN": 1.15, "PBEsol": 0.91, "RPBE": 0.95, "optB86b-vdW": 0.97}, {"member": "hexagonal VN (N site)", "note": "A host atom's hop limits the path, and atoms can take wrong sites well under its top. Cycles with two host atoms on wrong sites weren't tried, so the barrier is an upper bound. Its own record lists a doubt.", "r²SCAN": 1.41, "PBEsol": 1.41, "RPBE": 1.24, "optB86b-vdW": 1.39}, {"member": "ZrN (N site)", "r²SCAN": 0.02, "PBEsol": 0.03, "RPBE": 0.02, "optB86b-vdW": 0.02}, {"member": "hexagonal NbN (N site)", "note": "A host atom's hop limits the path, and atoms can take wrong sites well under its top. Cycles with two host atoms on wrong sites weren't tried, so the barrier is an upper bound. Its own record lists a doubt.", "r²SCAN": 0.93, "PBEsol": 0.88, "RPBE": 0.85, "optB86b-vdW": 0.84}, {"member": "HfN (N site)", "r²SCAN": 0.01, "PBEsol": 0.05, "RPBE": 0.02, "optB86b-vdW": 0.03}, {"member": "ordered TiTaN₂ (N site)", "r²SCAN": 0.3, "PBEsol": 0.68, "RPBE": 0.45, "optB86b-vdW": 0.54}, {"member": "θ-TaN (N site)", "r²SCAN": 1.16, "PBEsol": 1.07, "RPBE": 1.06, "optB86b-vdW": 1.02}], "agreement": {"margin": 0.05, "all methods": {"on_each_member's_sign": {"agree": 5, "disagree": 0, "too_close_to_tell": 3}, "on_each_pair's_order": {"agree": 23, "disagree": 0, "too_close_to_tell": 5}}, "PBEsol against r²SCAN": {"on_each_member's_sign": {"agree": 5, "disagree": 0, "too_close_to_tell": 3}, "on_each_pair's_order": {"agree": 23, "disagree": 0, "too_close_to_tell": 5}, "mean_difference": 0.00625, "mean_absolute_difference_as_percent_of_the_mean_size": 16.1, "mean_absolute_difference_in_changes_between_members_as_percent_of_their_mean_size": 26.6}, "RPBE against r²SCAN": {"on_each_member's_sign": {"agree": 5, "disagree": 0, "too_close_to_tell": 3}, "on_each_pair's_order": {"agree": 24, "disagree": 0, "too_close_to_tell": 4}, "mean_difference": -0.0487, "mean_absolute_difference_as_percent_of_the_mean_size": 14.1, "mean_absolute_difference_in_changes_between_members_as_percent_of_their_mean_size": 19.2}, "optB86b-vdW against r²SCAN": {"on_each_member's_sign": {"agree": 5, "disagree": 0, "too_close_to_tell": 3}, "on_each_pair's_order": {"agree": 24, "disagree": 0, "too_close_to_tell": 4}, "mean_difference": -0.0225, "mean_absolute_difference_as_percent_of_the_mean_size": 13.9, "mean_absolute_difference_in_changes_between_members_as_percent_of_their_mean_size": 20.7}}}]}